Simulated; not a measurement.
{"material": "amorphous SiO₂/largely crystalline HfO₂ with an oxide layer of 75% Ag and 25% Sr", "family": "dipole layers between amorphous silica and largely crystalline hafnia", "design": {"dopant": "Ag", "codopant": "Sr", "share": 25}, "added_cations_1e14_per_cm2": {"Ag": 5.44, "Sr": 1.81}, "method": "Learned potentials made this structure. NEP89 quenched the two films, and PET-MAD relaxed them, and then, with every mass set to 25 u, melted the middle of the stack at 5000 K, held it at 3200 K for 4.5 ps, cooled it to 1400 K in 9 ps and then to 100 K, and relaxed it. r²SCAN at 500 eV (PAW, Γ point, dipole correction) then relaxed it for up to 12 steps, towards 0.12 eV/Å. Atoms tagged 0 stayed where the potentials put them, and those tagged 2 moved as one body. The undoped stacks' and crystalline oxides' values were calculated beforehand in the DFT code, with the same PAW files. A threshold shift is the vacuum step of a blank, which is the same stack with a layer of HfO₂, less this stack's.", "check_against_measurements": "This method missed its check: for six elements, differences between mean shifts were 0.32 V off, where 0.25 was allowed and predicting no change gives 0.44. That supports a large change's direction, and not its size. The other quantities are unchecked. No measured shift was compared for Ag. Measured with Sr alone, in other stacks: the most negative of five caps of unknown dose (Kirsch et al., Applied Physics Letters, 2008), whose shifts were 0.25 to 0.6 V in size (Sivasubramani et al., VLSI Symposium 2007).", "limits": "There is no silicon channel, gate metal or fixed charge, and the layer was put at the interface by hand. The potentials have no explicit long-range electrostatics. PET-MAD's energies favour large dipoles more than r²SCAN's do, so it probably exaggerates differences between layers. The slab's free faces can set its gap. The melt's height is fixed by an assumed volume for each oxide, which the added thickness mostly repeats.", "note": "This is one small glass. Its step scatters from glass to glass by 0.6 to 1.2 V, depending on the layer, so only the mean of many is a prediction. A state's shares are as the DFT code divides it among the atoms, and another division would give other shares.", "zero_of_the_shifts": "The blank only adds HfO₂ to HfO₂, which should shift nothing, yet its vacuum step lies 0.26 ± 0.05 V from that of the stack with no layer, for an unknown cause. So the zero of these shifts is unsure by about that much, and those from the blank were mostly more negative than the measured ones.", "threshold_shift_of_all_cells_V": {"mean": -1.051, "standard_error": 0.075, "cells": 123, "mean_from_the_stack_with_no_layer": -0.787}, "r2SCAN": {"vacuum_step_hafnia_less_silica_eV": -0.752, "slab_gap_eV": 2.623, "highest_filled_state_shares": {"O": 0.41, "Si": 0.01, "Hf": 0.02, "Ag": 0.55, "Sr": 0.0}, "lowest_empty_state_shares": {"O": 0.48, "Si": 0.04, "Hf": 0.06, "Ag": 0.38, "Sr": 0.04}, "threshold_shift_V": -0.338, "largest_force_left_eV_per_angstrom": 0.071, "dopants": {"Ag": {"effective_coordination_number": 2.33, "oxygen_bond_angstrom": 2.15, "share_of_its_oxygens_on_Si": 0.45, "share_of_its_oxygens_on_Hf": 0.55}, "Sr": {"effective_coordination_number": 4.86, "oxygen_bond_angstrom": 2.581, "share_of_its_oxygens_on_Si": 0.0, "share_of_its_oxygens_on_Hf": 1.0}}, "Si_O_Si_bridges": 46, "oxygens_on_one_Si": 4, "O_O_bonds": 0}, "structure_from_the_learned_potentials": {"cell_angstrom": [10.5, 10.5, 29.0], "elements": "O O O Si O O Si Si O O O O O O Si O O Si Si O O O Si O O Si Si Si Si O O O Si Si O O O O O O O O O Si O Si O O O O O O Si Si Si O Si O Si O Si O O Si O Si Si O O O O O O O Hf Hf O O O Hf O O O Hf O Hf Hf O O O O Hf O Hf O O Hf O Hf O Hf O O Hf O Hf O O O O O O Hf O O O O Hf Hf Hf O O O O O Hf O Hf O O O Hf Hf Hf O O Hf O Hf O O O O O Ag Sr Ag Ag Ag O O Sr O Ag O Ag O", "tags": "0101010001001100011110011111000000101000011100110011001110000000111100112121111221111222211111112111122221221222211122112221111212112112212211211111111111111", "positions_angstrom": [[1.491, 1.993, 8.9], [2.05, 4.005, 10.308], [9.067, 2.102, 5.394], [3.468, 9.889, 11.416], [9.126, 8.83, 7.552], [2.768, 5.983, 12.447], [10.117, 4.784, 8.276], [3.852, 3.66, 6.563], [1.049, 8.034, 7.619], [4.39, 9.095, 10.33], [8.272, 7.332, 5.552], [5.706, 0.946, 8.121], [7.326, 2.093, 9.911], [0.171, 10.195, 9.143], [5.2, 6.271, 7.178], [8.322, 10.027, 5.357], [3.523, 3.583, 8.123], [0.981, 0.838, 9.93], [2.344, 4.511, 13.063], [0.82, 4.148, 12.474], [9.113, 9.368, 11.588], [2.605, 4.09, 5.651], [10.39, 8.672, 8.555], [2.12, 0.031, 10.753], [8.679, 6.854, 11.895], [7.217, 2.146, 11.55], [7.478, 9.687, 11.388], [0.584, 3.634, 10.927], [1.323, 4.971, 6.026], [8.034, 4.657, 5.748], [4.728, 7.453, 6.172], [4.507, 6.543, 8.625], [7.152, 0.854, 8.872], [3.943, 8.838, 6.468], [2.569, 7.338, 10.19], [4.949, 4.838, 6.474], [10.106, 4.472, 9.896], [9.481, 3.463, 7.572], [6.614, 1.457, 5.676], [8.233, 0.871, 7.653], [0.058, 4.29, 5.286], [7.276, 10.002, 9.775], [4.11, 0.623, 12.31], [3.817, 7.911, 9.304], [1.112, 4.947, 7.654], [1.286, 8.006, 6.006], [0.29, 1.963, 10.995], [3.287, 3.218, 12.682], [4.82, 10.1, 6.041], [6.773, 6.34, 7.439], [8.41, 2.881, 12.287], [10.081, 7.695, 9.78], [9.26, 3.594, 5.955], [5.319, 1.043, 6.531], [2.764, 2.936, 9.337], [3.003, 8.688, 12.433], [4.245, 2.224, 11.834], [9.29, 6.03, 7.637], [9.034, 8.709, 5.927], [0.013, 8.662, 5.278], [8.076, 6.075, 6.555], [2.578, 8.879, 5.618], [1.52, 6.485, 5.529], [8.101, 0.973, 6.031], [6.542, 8.598, 12.024], [2.242, 7.37, 11.792], [9.755, 7.875, 11.365], [0.69, 7.648, 12.105], [3.565, 8.89, 8.047], [4.25, 2.17, 6.135], [3.828, 2.155, 10.269], [7.255, 0.623, 12.133], [6.862, 5.316, 23.016], [5.208, 5.394, 16.262], [4.15, 5.553, 23.115], [4.62, 8.91, 19.393], [1.474, 7.003, 16.197], [0.583, 10.094, 19.813], [6.556, 2.042, 17.971], [4.266, 1.65, 23.155], [8.174, 0.201, 23.157], [5.794, 0.108, 19.776], [7.991, 3.772, 19.981], [9.405, 8.906, 19.358], [7.447, 4.829, 17.598], [6.931, 7.243, 22.329], [1.368, 3.509, 21.546], [5.228, 7.266, 23.548], [10.447, 3.433, 23.135], [8.178, 7.285, 18.638], [2.786, 1.043, 19.666], [5.792, 3.45, 16.684], [1.506, 0.728, 16.738], [2.015, 10.187, 18.365], [0.297, 1.848, 21.045], [0.091, 5.237, 18.141], [9.524, 9.023, 22.951], [2.476, 6.457, 20.134], [3.801, 5.093, 19.47], [4.054, 2.765, 17.401], [8.272, 2.003, 18.92], [7.99, 8.001, 23.722], [8.277, 6.126, 21.184], [9.14, 5.052, 22.709], [5.657, 1.899, 21.722], [4.632, 1.668, 19.057], [2.68, 2.059, 22.073], [4.86, 5.34, 21.301], [8.572, 10.437, 18.262], [2.296, 4.965, 22.552], [2.944, 10.442, 23.315], [8.449, 8.956, 21.24], [6.352, 3.821, 21.567], [5.703, 2.244, 15.182], [3.328, 9.288, 20.952], [2.947, 5.562, 17.678], [10.223, 6.712, 23.195], [4.139, 8.879, 22.785], [6.681, 6.6, 17.261], [9.976, 0.301, 16.764], [4.597, 3.6, 23.63], [5.458, 10.46, 23.275], [7.985, 3.24, 22.614], [5.303, 7.135, 18.745], [0.006, 7.246, 19.811], [9.014, 5.517, 19.336], [5.203, 3.55, 19.723], [9.351, 1.744, 22.492], [2.501, 4.745, 14.65], [0.172, 0.295, 23.102], [2.812, 8.378, 18.426], [3.29, 6.296, 15.767], [6.794, 0.06, 21.649], [1.359, 6.886, 18.255], [9.759, 2.166, 17.597], [2.843, 7.293, 23.011], [1.653, 0.163, 21.582], [7.641, 7.54, 15.863], [1.259, 6.77, 21.804], [5.764, 8.714, 21.382], [2.382, 3.788, 19.774], [10.458, 4.997, 21.07], [0.801, 8.739, 21.918], [8.238, 1.198, 20.768], [5.409, 8.257, 13.709], [4.171, 0.206, 15.487], [7.976, 7.229, 13.853], [9.889, 1.168, 13.047], [8.462, 4.885, 12.178], [9.358, 0.283, 14.961], [5.751, 2.746, 11.954], [1.501, 3.316, 17.473], [4.172, 8.002, 15.356], [9.835, 7.34, 15.857], [0.206, 8.97, 17.622], [7.496, 1.251, 14.864], [4.191, 10.366, 17.87]]}, "structure_after_r2SCAN": {"cell_angstrom": [10.5, 10.5, 29.0], "elements": "O O O Si O O Si Si O O O O O O Si O O Si Si O O O Si O O Si Si Si Si O O O Si Si O O O O O O O O O Si O Si O O O O O O Si Si Si O Si O Si O Si O O Si O Si Si O O O O O O O Hf Hf O O O Hf O O O Hf O Hf Hf O O O O Hf O Hf O O Hf O Hf O Hf O O Hf O Hf O O O O O O Hf O O O O Hf Hf Hf O O O O O Hf O Hf O O O Hf Hf Hf O O Hf O Hf O O O O O Ag Sr Ag Ag Ag O O Sr O Ag O Ag O", "tags": "0101010001001100011110011111000000101000011100110011001110000000111100112121111221111222211111112111122221221222211122112221111212112112212211211111111111111", "positions_angstrom": [[1.491, 1.993, 8.9], [2.028, 3.984, 10.302], [9.067, 2.102, 5.394], [3.387, 9.845, 11.414], [9.126, 8.83, 7.552], [2.727, 5.918, 12.409], [10.117, 4.784, 8.276], [3.852, 3.66, 6.563], [1.049, 8.034, 7.619], [4.337, 9.073, 10.341], [8.272, 7.332, 5.552], [5.706, 0.946, 8.121], [7.347, 2.051, 9.953], [0.141, 10.199, 9.124], [5.2, 6.271, 7.178], [8.322, 10.027, 5.357], [3.523, 3.583, 8.123], [0.948, 0.839, 9.914], [2.286, 4.444, 13.01], [0.76, 4.101, 12.443], [9.034, 9.236, 11.554], [2.605, 4.09, 5.651], [10.39, 8.672, 8.555], [2.062, 0.011, 10.742], [8.619, 6.684, 11.725], [7.18, 2.034, 11.594], [7.408, 9.567, 11.325], [0.55, 3.609, 10.898], [1.323, 4.971, 6.026], [8.034, 4.657, 5.748], [4.728, 7.453, 6.172], [4.507, 6.543, 8.625], [7.152, 0.854, 8.872], [3.943, 8.838, 6.468], [2.534, 7.306, 10.167], [4.949, 4.838, 6.474], [10.089, 4.47, 9.884], [9.481, 3.463, 7.572], [6.614, 1.457, 5.676], [8.233, 0.871, 7.653], [0.058, 4.29, 5.286], [7.249, 9.961, 9.722], [4.041, 0.569, 12.301], [3.791, 7.895, 9.302], [1.112, 4.947, 7.654], [1.286, 8.006, 6.006], [0.233, 1.946, 10.96], [3.232, 3.157, 12.636], [4.82, 10.1, 6.041], [6.773, 6.34, 7.439], [8.343, 2.727, 12.418], [10.098, 7.661, 9.744], [9.26, 3.594, 5.955], [5.319, 1.043, 6.531], [2.765, 2.927, 9.337], [2.887, 8.649, 12.413], [4.21, 2.16, 11.828], [9.29, 6.03, 7.637], [9.034, 8.709, 5.927], [0.013, 8.662, 5.278], [8.076, 6.075, 6.555], [2.578, 8.879, 5.618], [1.52, 6.485, 5.529], [8.101, 0.973, 6.031], [6.471, 8.461, 11.932], [2.178, 7.305, 11.767], [9.694, 7.755, 11.314], [0.615, 7.515, 12.078], [3.565, 8.89, 8.047], [4.25, 2.17, 6.135], [3.822, 2.124, 10.251], [7.161, 0.488, 12.093], [6.609, 4.993, 22.901], [5.006, 5.138, 16.174], [3.897, 5.23, 23.0], [4.385, 8.597, 19.286], [1.28, 6.744, 16.115], [0.354, 9.775, 19.699], [6.324, 1.734, 17.866], [4.014, 1.327, 23.04], [7.921, -0.122, 23.042], [5.553, -0.207, 19.659], [7.769, 3.441, 19.858], [9.176, 8.595, 19.25], [7.23, 4.515, 17.479], [6.679, 6.92, 22.214], [1.115, 3.186, 21.431], [4.976, 6.943, 23.433], [10.195, 3.11, 23.02], [7.99, 6.972, 18.507], [2.546, 0.746, 19.54], [5.588, 3.18, 16.595], [1.279, 0.43, 16.615], [1.789, 9.881, 18.246], [0.037, 1.533, 20.925], [-0.134, 4.934, 18.024], [9.272, 8.701, 22.836], [2.243, 6.149, 20.034], [3.544, 4.768, 19.376], [3.834, 2.446, 17.256], [8.04, 1.669, 18.808], [7.738, 7.678, 23.607], [8.024, 5.803, 21.069], [8.887, 4.73, 22.594], [5.404, 1.577, 21.607], [4.396, 1.348, 18.93], [2.428, 1.737, 21.958], [4.607, 5.017, 21.186], [8.336, 10.118, 18.143], [2.043, 4.643, 22.437], [2.692, 10.119, 23.2], [8.196, 8.634, 21.125], [6.099, 3.499, 21.452], [5.557, 1.994, 15.075], [3.077, 8.982, 20.844], [2.732, 5.277, 17.587], [9.97, 6.39, 23.08], [3.887, 8.557, 22.67], [6.508, 6.308, 17.144], [9.754, -0.011, 16.658], [4.344, 3.278, 23.515], [5.205, 10.138, 23.16], [7.732, 2.917, 22.499], [5.114, 6.865, 18.607], [-0.226, 6.931, 19.718], [8.794, 5.193, 19.234], [4.967, 3.238, 19.597], [9.098, 1.422, 22.377], [2.395, 4.613, 14.592], [-0.081, -0.028, 22.987], [2.588, 8.068, 18.318], [3.145, 6.124, 15.736], [6.541, -0.263, 21.534], [1.132, 6.577, 18.169], [9.539, 1.847, 17.502], [2.59, 6.97, 22.896], [1.401, -0.159, 21.467], [7.458, 7.212, 15.715], [1.007, 6.448, 21.688], [5.512, 8.391, 21.267], [2.119, 3.479, 19.648], [10.207, 4.674, 20.949], [0.549, 8.417, 21.803], [7.988, 0.872, 20.654], [5.29, 8.078, 13.617], [3.954, 0.005, 15.424], [7.838, 7.08, 13.683], [9.85, 0.986, 13.008], [8.41, 4.735, 12.209], [9.188, -0.024, 14.828], [5.72, 2.659, 11.963], [1.273, 3.028, 17.328], [4.017, 7.823, 15.265], [9.655, 6.972, 15.728], [-0.025, 8.67, 17.512], [7.347, 0.985, 14.792], [3.945, 10.068, 17.761]]}, "run_times": ["melt and quench of 2 cells with the learned potential PET-MAD, 64 runs (157 atoms): 2,708 to 5,599 s each on 4 vCPUs (AMD EPYC, Intel Xeon).", "r²SCAN relaxation, 125 runs (157 atoms): 108 to 845 s each on 16 vCPUs (AMD EPYC, Intel Xeon).", "HSE06 single point, 4 runs (157 atoms): 424 to 968 s each on 16 vCPUs (AMD EPYC, Intel Xeon)."]}